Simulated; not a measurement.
{"formula": "CaV3O8", "space_group": "C2/m", "property": "surface energy and band edges", "of": {"face": "(1 0 1)", "termination": "O, with O at 0.09 Å and 2 O at 0.28 Å beneath it as cut"}, "method": {"name": "r²SCAN+U (U = 1 eV on V) on a slab, with HSE06 for the band edges that are marked so", "program": "dft", "known_error": "Magnets with a gap are untested, and on ten faces of other crystals ionisation energies were on average 0.8 eV too low in r²SCAN and 0.4 eV off in HSE06, and up to 1.7 and 1.1 too low. No slab in those tests had a U."}, "notes": ["The slab was started in the crystal's magnetic order, and no other was tried at the face.", "The moments are sizes, for each element's outermost atoms, however deep those lie. Each is within a sphere whose radius is about 0.4 of its atom's shortest bond, so a change in that bond at the face changes the value by that alone.", "The cut parts a slightly buckled plane of atoms, and a face that ends in the whole plane can have very different values.", "The cut breaks 6.6 Ca–O (2.39 Å) and 3.3 V–O (1.84 Å) bonds per nm², for the two new faces together.", "The slab is bare and stoichiometric. A learned potential (PET-OMat) chose its cut and starting positions, from which r²SCAN+U relaxed it, with its middle held. A reconstruction may have been missed.", "The remaining notes are on the crystal's structure and ground state.", "r²SCAN+U can choose the wrong magnetic order, or give one to a crystal that really has none.", "A U can give moments to a compound with one d electron that really has none, as it does the metal SrVO₃, and VO₂, whose ions really pair."], "caution": "Some of these results are doubtful; see the notes after them.", "structure": {"cell": {"a": 8.387, "b": 5.614, "c": 6.78, "beta": 90.91}, "sites": [["Ca", "2a", 0, 0, 0], ["V", "2c", 0, 0, 0.5], ["V", "4i", 0.3629, 0, 0.726], ["O", "4i", 0.2172, 0, 0.5434], ["O", "4i", 0.2794, 0, 0.9427], ["O", "8j", 0.0237, 0.2402, 0.2903]], "relaxed_in": "r²SCAN+U (U = 1 eV on V)", "starting_structure": "a calculated one from the Open Quantum Materials Database", "slab": {"atoms": 72, "thickness_A": 15.7, "surface_cell": {"a": 5.61, "b": 10.87, "gamma": 90.0}}}, "values": {"surface_energy_J_per_m2": 0.49, "ionisation_energy_eV": 6.7, "electron_affinity_eV": 5.74, "ionisation_energy_hse06_eV": 7.84, "electron_affinity_hse06_eV": 5.43, "gap_at_face_eV": 0.95, "tensile_surface_stress_averaged_over_directions_N_per_m": 1.9, "outer_atoms_move_out_from_slab_middle_A": {"O": -0.41}, "moment_within_spheres_of_topmost_atoms_μB": {"V": 0.03}, "their_moment_within_spheres_in_the_crystal_μB": {"V": 0.02}}, "ground_state": {"method": "r²SCAN+U", "program": "dft", "energy_above_hull_meV_per_atom": 16, "magnetic_order": "ferromagnetic", "kind_of_order_is_decided_in_this_method": false}, "notes_on_the_results": {"notes": ["Relaxing moves O atoms by up to 1.1 Å, so the values are of a face that has rearranged, and may no longer end as it was cut.", "In HSE06 the crystal and the slab may have their open shells in different states, so its band edges are less sure.", "In the slab's middle, the orbitals that have a U started from the crystal's own filling. Near its faces they went on from a thinner slab's, which had started from that too. The free atoms were slightly shaken. Some or all of the outer V ions ended in another filling than the crystal's. The outer ions' other fillings weren't searched, and one may lie lower.", "The remaining notes are on the crystal's structure and ground state.", "Learned potentials relaxed some other structures of this formula and put them higher, and DFT didn't calculate them, so one may still be lower.", "The magnetic order is undecided, since the lowest states are too close to rank with confidence.", "The gap depends on the order: in r²SCAN+U and on the same k-points, another state, with opposed spins and no net moment, has a gap that is 0.19 eV wider."]}, "run_times": {"this_property": ["The learned potential PET-OMat, first guess at the structure, which DFT may not use (12 atoms): 7 s on 4 vCPUs (AMD EPYC).", "The learned potential PET-OMat, screening and relaxations of candidate slabs, 3 runs (at most 96 atoms): from 2.8 min (1 face) to 9.8 min (12 faces) on 16 vCPUs, summing to 16 min.", "r²SCAN+U relaxation in a fixed cell, 8 runs (spin-polarised): from 34 s (12 atoms, 195 k-points, 6 steps) to 6.2 min (72 atoms, 15 k-points, cell with vacuum, 8 steps) on 16 vCPUs (AMD EPYC), summing to 24 min.", "r²SCAN+U single point, 10 runs (spin-polarised): from 12 s (12 atoms, 195 k-points) to 1.8 min (72 atoms, 18 k-points, cell with vacuum) on 16 vCPUs, summing to 9.2 min.", "r²SCAN+U single point with band energies, 2 runs (72 atoms, bands at 22 k-points, spin-polarised, cell with vacuum): 3.3 min (15 k-points) and 3.6 min (18 k-points) on 16 vCPUs (AMD EPYC).", "r²SCAN+U single point with band energies, 2 runs (12 atoms, bands at 1 k-point, spin-polarised): 9 s (48 k-points) and 15 s (147 k-points) on 4 vCPUs (AMD EPYC).", "HSE06 single point with band energies (12 atoms, 48 k-points, bands at 3 k-points, spin-polarised): 22 s on 16 vCPUs (AMD EPYC).", "HSE06 single point, 2 runs (48 atoms, spin-polarised, cell with vacuum): 49 min (6 k-points) and 1.8 h (8 k-points) on 16 vCPUs (AMD EPYC).", "Together these used 57 vCPU-hours.", "These runs were for 3 cuts of its faces together."]}}